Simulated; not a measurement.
{"material": "amorphous Al₃₆Na₃₁Si₁₇Zr₁₆ oxide", "family": "silicate glasses and oxynitrides", "design": {"base": "Al", "second": "Si", "second_percent": 17, "third": "Na", "third_percent": 31, "fourth": "Zr", "fourth_percent": 16, "nitrogen": 0}, "nominal_atomic_percent": {"Al": 15.29, "Na": 13.16, "O": 57.54, "Si": 7.22, "Zr": 6.79}, "method": "One cell of this glass, which learned potentials quenched from the melt and DFT then relaxed. One cell's values scatter about the glass's. Springs kept the hot anions from pairing. So fast a quench leaves more disorder than a real glass has, and the composition may really crystallise or unmix. VASP then calculated the cells in r²SCAN+rVV10 at one k-point, without spin. A cell counts as relaxed if no force is over 0.15 eV/Å. A learned potential proposes how the ions follow a strain or a field, and directions in which it slides are pinned. That can leave one cell's modulus a fifth too high. The moduli are Voigt's averages, an upper bound. Neighbours are counted within 1.32 times the cation's usual distance to its three nearest anions, and their means are over the cations. The mean bond length averages each kind of bond's median. The formation energy is from the elements' crystals and molecules, whose runs had their own cutoff and k-meshes, with no correction. The electrons' responses are plain r²SCAN's. The spectrum is of independent electrons on a finer mesh, with the empty bands raised by HSE06's shift. Tauc's line is fitted where α is 30,000 to 200,000 per cm, and no gap is given where it ends well below the cells' lowest transitions. The index is at 633 nm, from ε∞ in a finite field, with that spectrum's dispersion.", "check_against_measurements": {"summary": "Against measurements on dense films and bulk glasses of oxides and oxynitrides, this method's mean error, and its root-mean-square error in a change, were: density 1% low and 5% (45 cases); Young's modulus 18% low and 21% (29 cases); index 1% high and 3% (34 cases); dielectric constant κ 3% low and 37% (76 cases); Tauc gap 13% low and 23% (31 cases, and 1 with no value). Over amorphous materials of all sorts, they were 1% high and 2% for 50 bond lengths, and 1% high and 13% for 53 coordination numbers. No formation energy or thermal conductivity was compared.", "properties": {"density": {"bar": "met", "least_change_taken_as_resolved": "12%"}, "Young's modulus": {"bar": "missed, with an error in a change of 21% (23% among films), against a bar of 11% and 64% for predicting no change", "least_change_taken_as_resolved": "26%"}, "refractive index": {"bar": "missed, with an error in a change of 4.1% among films, against a bar of 3.5% and 19% for predicting no change", "least_change_taken_as_resolved": "7%"}, "dielectric constant κ": {"bar": "missed, with an error in a change of 37% (45% among films), against a bar of 15% and 90% for predicting no change", "least_change_taken_as_resolved": "57%"}, "Tauc gap": {"bar": "missed, with an error in a change of 23%, against a bar of 9% and 39% for predicting no change", "least_change_taken_as_resolved": "26%"}, "mean bond length": {"bar": "missed, with an error in a change of 2.7% among films, against a bar of 2% and 22% for predicting no change", "least_change_taken_as_resolved": "4%"}, "mean coordination number": {"bar": "missed, with an error in a change of 13% (15% among films), against a bar of 10% and 69% for predicting no change", "least_change_taken_as_resolved": "17%"}}}, "atoms_in_the_cell": {"Al": 15, "Na": 13, "O": 57, "Si": 7, "Zr": 7}, "density_g_per_cm3": 3.075, "youngs_modulus_gpa": 82.86, "mean_coordination": 4.81, "mean_bond_length_angstrom": 2.051, "formation_energy_ev_per_atom": -3.03, "static_dielectric_constant": 7.778, "refractive_index": 1.652, "tauc_gap_ev": 5.875, "bulk_modulus_gpa": 59.499, "shear_modulus_gpa": 32.676, "electronic_dielectric_constant": 2.676, "hse06_gap_between_levels_at_gamma_ev": 5.303, "failures": [], "structure_from_the_learned_potential": {"cubic_cell_side_angstrom": 10.995, "positions_angstrom": {"Al": [[2.67, 1.133, 5.137], [9.683, 6.027, 2.298], [3.094, 3.775, 3.711], [5.84, 6.91, 8.732], [8.348, 4.454, 4.635], [8.911, 2.733, 2.78], [5.389, 2.596, 8.968], [0.996, 2.537, 1.52], [5.474, 0.44, 6.752], [2.332, 6.951, 7.593], [6.662, 9.663, 8.878], [9.816, 0.318, 2.146], [9.321, 10.48, 9.886], [0.023, 7.734, 9.305], [10.939, 10.432, 4.561]], "Na": [[4.181, 7.997, 0.309], [10.074, 7.209, 5.779], [0.151, 4.65, 8.939], [7.764, 8.127, 0.474], [1.111, 8.277, 1.919], [8.121, 2.089, 6.547], [9.97, 2.466, 10.129], [2.518, 2.522, 8.172], [1.179, 4.416, 5.946], [6.246, 7.363, 5.17], [4.529, 3.537, 0.916], [5.109, 3.708, 5.943], [6.21, 10.948, 3.289]], "O": [[3.76, 0.375, 6.304], [3.095, 8.383, 6.466], [3.58, 9.753, 9.905], [2.043, 1.102, 1.15], [0.385, 6.127, 2.093], [0.717, 10.556, 2.811], [1.713, 0.286, 8.198], [8.894, 4.969, 6.196], [2.719, 5.415, 4.138], [6.154, 8.267, 9.758], [10.049, 8.946, 10.06], [5.978, 1.96, 7.439], [0.626, 8.975, 5.213], [1.555, 8.287, 8.467], [0.321, 2.795, 7.444], [9.579, 10.879, 5.911], [4.919, 6.57, 3.352], [6.516, 2.738, 10.314], [3.12, 0.578, 3.552], [9.961, 6.855, 8.162], [8.162, 8.765, 5.176], [8.124, 1.001, 2.426], [5.258, 10.182, 7.955], [4.817, 3.851, 3.37], [2.199, 5.198, 8.058], [8.409, 3.004, 1.033], [2.965, 6.617, 1.655], [0.777, 6.501, 10.318], [4.063, 6.666, 8.561], [3.029, 9.84, 1.546], [7.235, 8.956, 2.604], [6.252, 5.009, 1.564], [9.302, 7.356, 3.396], [9.707, 0.707, 8.714], [6.83, 5.261, 4.3], [10.571, 1.953, 2.468], [7.968, 9.637, 7.687], [9.555, 0.342, 0.425], [9.337, 4.533, 3.162], [6.677, 5.608, 9.521], [1.369, 6.695, 6.081], [4.036, 1.696, 9.685], [2.642, 7.967, 3.896], [4.543, 4.015, 8.295], [8.904, 4.318, 9.325], [2.863, 2.864, 5.181], [6.757, 6.825, 7.268], [3.333, 4.869, 10.513], [7.494, 10.656, 10.095], [0.974, 0.666, 5.352], [6.832, 10.981, 5.699], [8.214, 2.736, 4.439], [9.551, 10.014, 3.401], [2.216, 3.561, 2.229], [0.619, 3.549, 0.156], [8.77, 6.092, 0.809], [5.483, 0.652, 1.043]], "Si": [[8.482, 8.734, 3.528], [3.28, 6.61, 3.225], [2.232, 10.95, 2.38], [5.767, 5.154, 3.085], [3.558, 5.106, 8.963], [1.908, 8.032, 5.344], [8.133, 10.084, 6.158]], "Zr": [[7.359, 1.209, 0.52], [7.681, 4.655, 0.012], [8.372, 5.715, 7.97], [1.532, 5.345, 0.699], [3.769, 0.305, 0.075], [3.066, 9.89, 7.996], [0.058, 0.941, 7.292]]}}, "structure_relaxed_by_dft": {"cubic_cell_side_angstrom": 10.979, "positions_angstrom": {"Al": [[2.668, 1.13, 5.133], [9.678, 6.017, 2.293], [3.086, 3.777, 3.715], [5.83, 6.901, 8.716], [8.339, 4.449, 4.628], [8.901, 2.728, 2.781], [5.382, 2.587, 8.957], [0.994, 2.534, 1.521], [5.47, 0.442, 6.741], [2.331, 6.938, 7.584], [6.657, 9.649, 8.871], [9.823, 0.316, 2.148], [9.314, 10.473, 9.878], [0.027, 7.726, 9.29], [10.911, 10.418, 4.567]], "Na": [[4.182, 7.97, 0.284], [10.063, 7.188, 5.759], [0.142, 4.65, 8.92], [7.763, 8.123, 0.479], [1.112, 8.271, 1.826], [8.124, 2.089, 6.554], [9.96, 2.469, 10.096], [2.503, 2.536, 8.172], [1.158, 4.401, 5.94], [6.233, 7.354, 5.156], [4.53, 3.491, 0.933], [5.094, 3.694, 5.943], [6.176, 10.919, 3.271]], "O": [[3.756, 0.381, 6.301], [3.1, 8.371, 6.453], [3.576, 9.717, 9.889], [2.037, 1.102, 1.146], [0.399, 6.116, 2.094], [0.7, 10.548, 2.807], [1.708, 0.29, 8.192], [8.892, 4.959, 6.189], [2.706, 5.417, 4.13], [6.154, 8.251, 9.75], [10.039, 8.935, 10.055], [5.987, 1.958, 7.431], [0.61, 8.964, 5.223], [1.546, 8.28, 8.452], [0.313, 2.805, 7.444], [9.562, 10.861, 5.902], [4.908, 6.571, 3.359], [6.5, 2.733, 10.309], [3.116, 0.569, 3.548], [9.958, 6.845, 8.147], [8.151, 8.742, 5.169], [8.121, 1.003, 2.423], [5.256, 10.178, 7.955], [4.81, 3.852, 3.381], [2.19, 5.185, 8.055], [8.405, 3.007, 1.035], [2.969, 6.609, 1.64], [0.782, 6.496, 10.302], [4.054, 6.655, 8.55], [3.007, 9.812, 1.536], [7.214, 8.942, 2.595], [6.23, 5.007, 1.555], [9.288, 7.344, 3.384], [9.676, 0.71, 8.693], [6.834, 5.272, 4.287], [10.562, 1.957, 2.475], [7.954, 9.616, 7.677], [9.561, 0.351, 0.424], [9.332, 4.526, 3.158], [6.652, 5.591, 9.507], [1.368, 6.683, 6.072], [4.03, 1.676, 9.662], [2.622, 7.972, 3.878], [4.532, 3.996, 8.273], [8.888, 4.31, 9.309], [2.854, 2.862, 5.183], [6.743, 6.808, 7.249], [3.338, 4.842, 10.505], [7.491, 10.635, 10.09], [0.975, 0.666, 5.347], [6.817, 10.96, 5.681], [8.195, 2.733, 4.435], [9.529, 10.001, 3.4], [2.213, 3.559, 2.231], [0.619, 3.543, 0.153], [8.765, 6.09, 0.806], [5.474, 0.658, 1.047]], "Si": [[8.466, 8.722, 3.521], [3.269, 6.615, 3.216], [2.221, 10.93, 2.374], [5.757, 5.157, 3.082], [3.557, 5.092, 8.952], [1.901, 8.027, 5.336], [8.118, 10.065, 6.147]], "Zr": [[7.357, 1.21, 0.531], [7.669, 4.65, 0.015], [8.36, 5.71, 7.957], [1.54, 5.33, 0.695], [3.765, 0.289, 0.074], [3.065, 9.88, 7.985], [0.055, 0.947, 7.28]]}}, "run_times": ["melt and quench on the learned potential PET-MAD-S 1.6 (with VASP's single points, to correct its pressure), 6 runs (96 to 99 atoms): 3,165 to 7,351 s each on 4 vCPUs (AMD EPYC, Intel Xeon).", "r²SCAN+rVV10 relaxation in VASP, 6 runs (96 to 99 atoms): 525 to 1,505 s each on 16 vCPUs (AMD EPYC, Intel Xeon).", "r²SCAN response to a field in VASP, 4 runs (96 to 99 atoms): 1,007 to 1,757 s each on 16 vCPUs (AMD EPYC).", "r²SCAN+rVV10 force constants in VASP, 4 runs (96 to 99 atoms): 791 to 1,365 s each on 16 vCPUs (AMD EPYC).", "r²SCAN+rVV10 elastic constants in VASP, 6 runs (96 to 99 atoms): 1,275 to 2,756 s each on 16 vCPUs (AMD EPYC, Intel Xeon).", "HSE06 levels in VASP, 4 runs (96 to 99 atoms): 122 to 257 s each on 16 vCPUs (AMD EPYC, Intel Xeon).", "r²SCAN optical spectrum in VASP, 4 runs (96 to 99 atoms): 352 to 506 s each on 16 vCPUs (AMD EPYC, Intel Xeon)."]}